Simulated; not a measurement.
{"formula": "LaPt3Al5", "space_group": "Pnma", "property": "electric field gradients and quadrupole couplings", "method": {"name": "r²SCAN", "program": "dft", "known_error": "These runs use's own PAW data, which differ from the ground state's."}, "notes": ["The gradients are for atoms at rest. Vzz is the tensor's principal value of largest size. A coupling is the size of eQVzz/h, for the isotope's tabulated quadrupole moment Q (Stone, IAEA, INDC(NDS)-0833, 2021). A site's number counts its element's sites in the structure's order.", "Spin–orbit coupling is left out, which can move the gradients at and beside Pt. In our tests it moved some heavy elements' by next to nothing, and Bi's in Bi₂Se₃ by over half."], "caution": "Some of these results are doubtful; see the notes after them.", "structure": {"cell": {"a": 20.695, "b": 4.162, "c": 7.359}, "sites": [["La", "4c", 0.1399, 0.25, 0.1156], ["Pt", "4c", 0.2367, 0.25, 0.6121], ["Pt", "4c", 0.4158, 0.25, 0.9227], ["Pt", "4c", 0.4287, 0.25, 0.3356], ["Al", "4c", 0.0172, 0.25, 0.3884], ["Al", "4c", 0.1165, 0.25, 0.6443], ["Al", "4c", 0.2908, 0.25, 0.9216], ["Al", "4c", 0.2998, 0.25, 0.3062], ["Al", "4c", 0.4926, 0.25, 0.6319]], "relaxed_in": "r²SCAN", "starting_structure": "a guess, made by putting other elements into another crystal's structure, and relaxing or resizing it with learned potentials"}, "values": {"sites": {"La": {"Vzz_1e21_V_per_m2": -10.5, "asymmetry": 0.16, "isotope": "139La", "quadrupole_coupling_size_MHz": 52.2, "highest_NQR_line_MHz": 11.2}, "Pt1": {"Vzz_1e21_V_per_m2": 15.5, "asymmetry": 0.18, "Vzz_axis": "at 43° to its shortest bond (to Al)"}, "Pt2": {"Vzz_1e21_V_per_m2": -10.9, "asymmetry": 0.23, "Vzz_axis": "towards a neighbouring Al"}, "Pt3": {"Vzz_1e21_V_per_m2": 4.51, "asymmetry": 0.13, "Vzz_axis": "at 32° to its shortest bond (to Al)"}, "Al1": {"Vzz_1e21_V_per_m2": 1.55, "asymmetry": 0.99, "isotope": "27Al", "quadrupole_coupling_size_MHz": 5.5, "highest_NQR_line_MHz": 1.46}, "Al2": {"Vzz_1e21_V_per_m2": 0.85, "asymmetry": 0.52, "isotope": "27Al", "quadrupole_coupling_size_MHz": 3.0, "highest_NQR_line_MHz": 0.861}, "Al3": {"Vzz_1e21_V_per_m2": -0.7, "asymmetry": 0.42, "isotope": "27Al", "quadrupole_coupling_size_MHz": 2.47, "highest_NQR_line_MHz": 0.717}, "Al4": {"Vzz_1e21_V_per_m2": -0.72, "asymmetry": 0.86, "isotope": "27Al", "quadrupole_coupling_size_MHz": 2.54, "highest_NQR_line_MHz": 0.689}, "Al5": {"Vzz_1e21_V_per_m2": -0.75, "asymmetry": 0.57, "isotope": "27Al", "quadrupole_coupling_size_MHz": 2.65, "highest_NQR_line_MHz": 0.752}}}, "ground_state": {"method": "r²SCAN", "program": "dft", "energy_above_hull_meV_per_atom": 0, "magnetic_order": "none"}, "notes_on_the_results": {"notes": ["At Pt2, a coarser mesh of k-points changes the gradient by 6%.", "At Pt3, a coarser mesh of k-points changes the gradient by 15%.", "By Löwdin's projections in the DFT code, Pt1's d orbitals hold 9.03 electrons, and dxy + dx²−y² − (dxz + dyz)/2 − dz² is −0.04, with z along the axis of Vzz; Pt2's d orbitals hold 9.02 electrons, and dxy + dx²−y² − (dxz + dyz)/2 − dz² is −0.02, with z along the axis of Vzz; Pt3's d orbitals hold 9.01 electrons, and dxy + dx²−y² − (dxz + dyz)/2 − dz² is −0.03, with z along the axis of Vzz. These counts move charge from anions to cations, so they compare only between sites with like neighbours, and to about 0.03 electron. A positive imbalance makes Vzz more positive, but uneven p orbitals, which aren't counted, often outweigh it.", "The gradient at Pt1, Pt2 and Pt3 is what is left of large parts that cancel.", "At La, Al1, Al2, Al3, Al4 and Al5, a coarser mesh of k-points may change the gradient by up to a quarter, or by 0.04 × 10²¹ V/m² where it is small.", "We haven't compared a gradient at Pt1, Pt2 and Pt3 with measurement, so the known error doesn't cover it.", "Where the asymmetry is near 1, Vzz's sign and axis say little."]}, "run_times": {"this_property": ["r²SCAN single point with electric field gradients (36 atoms, 168 k-points): 4.7 min on 4 vCPUs (Intel Xeon).", "r²SCAN single point with electric field gradients on a coarser k-mesh as a check (36 atoms, 100 k-points): 1.9 min on 4 vCPUs (Intel Xeon).", "r²SCAN single point (36 atoms, 144 k-points): 62 s on 16 vCPUs (AMD EPYC).", "Together these used 43 vCPU-minutes."]}}